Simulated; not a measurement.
{"formula": "Ba2Au4Zn3Ge", "space_group": "P-4m2", "property": "optical response and colour of a metal", "method": {"name": "r²SCAN", "program": "dft", "known_error": "In our tests on 21 metals, its reflectance near 633 nm missed the measured one by 4 percentage points in the median, but by 19 to 28 in copper, TiN and AuAl₂, and in an earlier test by 38 in VN."}, "notes": ["The spectrum is that of independent particles, without local fields or spin–orbit coupling. The free electrons' damping isn't calculated, but taken as 0.1 eV. The transitions between bands are smeared by 0.1 eV, and their lifetimes, which would smooth peaks and dips, are left out.", "A reflectance is a flat surface's at normal incidence, and the colour is that of its mirror reflection in daylight. They and ε are means over polarisations. The film is free-standing and has that mean ε, and the sunlight is AM1.5G. The sphere is far smaller than the wavelength, and a value for a range is a mean over photon energy. The dip is the lowest clear local minimum from 390 to 750 nm, and its place is only rough.", "r²SCAN puts the filled d bands of Au too high, so any transitions from them begin too low, in a true metal by some tenths of an eV.", "The lowest plasmon is taken as the first energy at which ε₁ rises through zero with an ε₂ under 2, or under 5 if that zero is sharp. The strongest peak of energy loss can lie far higher. Over 8 eV ε₁ often grazes zero, so the plasmon can be many eV wide, and another zero could have counted. Its energy hasn't been tested against measurement."], "structure": {"cell": {"a": 4.693, "c": 10.255}, "sites": [["Ba", "2g", 0, 0.5, 0.2492], ["Au", "1a", 0, 0, 0], ["Au", "1b", 0.5, 0.5, 0], ["Au", "2g", 0, 0.5, 0.6217], ["Zn", "1c", 0.5, 0.5, 0.5], ["Zn", "2g", 0, 0.5, 0.8791], ["Ge", "1d", 0, 0, 0.5]], "relaxed_in": "r²SCAN", "starting_structure": "a calculated one from the Alexandria database"}, "values": {"unscreened_plasma_energy_of_free_electrons_eV": 3.71, "least_unscreened_plasma_energy_over_polarisations_eV": 2.45, "polarisation_of_plasmon_and_onset": "across c", "lowest_plasmon_eV": 10.38, "interband_onset_eV": null, "reflectance_percent": {"450 nm": 68, "550 nm": 65, "633 nm": 71, "650 nm": 69}, "permittivity_at_633_nm": {"ε1": -16, "ε2": 22}, "dip_in_reflectance": {"wavelength_nm": 540, "reflectance_percent": 65}, "interband_ε2": {"0.5 eV": 75, "0.75 eV": 53, "1 eV": 42, "1.25 eV": 37, "1.5 eV": 28, "2 eV": 20, "3 eV": 5.6, "5 eV": 5.5}, "plasmonic_quality_−ε1/ε2_at_633_nm": 0.73, "colour_CIELAB": {"L*": 86, "a*": 3, "b*": -1, "C*": 3}, "sunlight_absorbed_by_an_opaque_piece_percent": 33, "daylight_through_a_10_nm_film_percent": 25, "width_of_hyperbolic_range_eV": 0.0, "absorption_of_a_small_sphere_in_water_um2_per_um3": {"400 to 700 nm": 20, "700 to 1350 nm": 4.3}, "mean_interband_ε2_from_800_to_2500_nm": 45}, "ground_state": {"method": "r²SCAN", "program": "dft", "energy_above_hull_meV_per_atom": 46, "magnetic_order": "none"}, "notes_on_the_results": {"notes": ["The free electrons' plasma energy is 3.71 eV (4.2 across c and 2.4 along c). The plasmon is given for light polarised across c, where the crystal conducts best. That polarisation's ε₁ first rises through zero at 4.23 eV, but with an ε₂ of 3.3 that is too damped to count as a plasmon. With such a loss a zero counts only if its width is under a fifth of its energy, and this one's width is 1.48 eV. The lowest zero that is sharp, or has little loss, is the plasmon at 10.38 eV.", "Up to 8 eV, the mean ε₂ of the transitions between bands has a local peak of 6.0 at 5.2 eV. For light polarised across c, the ε₂ of the transitions between bands is already over 1 at 0.3 eV, the lowest energy that is looked at, so no onset is given. A clear window, in which it stays under 1 just above the plasmon, is looked for only where the plasmon lies under 5 eV.", "At 633 nm, by axis, ε is −20 + 25i across c and −9.0 + 17i along c. Depending on the polarisation, it reflects 74% across c and 63% along c, a contrast of 11 points.", "Between 0.5 and 5 eV, a small sphere of it in water absorbs with its most prominent peak at 3.64 eV, where its cross-section for each volume is 101 μm² per μm³ and ε is −3.3 + 3.2i for the polarisation that absorbs most. The sphere's plasmon needs ε₁ near −3.5 and a small ε₂.", "From 3.69 eV to 4.23 eV, ε₁ is negative for one polarisation and positive for another, and that is the widest of several such stretches. But to count as hyperbolic it has to be larger in size than ε₂ in both, and no such range is 0.05 eV wide. Within that stretch it comes nearest at 3.96 eV, where ε is −1.4 + 3.0i across c and 1.9 + 4.0i along c."]}, "run_times": {"this_property": ["r²SCAN single point with independent-particle optics (10 atoms, 294 k-points, 147-point k-mesh for the optics, 149 bands, k·p interpolation between the k-points): 1.7 min on 4 vCPUs (AMD EPYC)."]}}